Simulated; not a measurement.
{"material": "amorphous SiO₂/largely crystalline HfO₂ with an oxide layer of 75% Dy and 25% Gd", "family": "dipole layers between amorphous silica and largely crystalline hafnia", "design": {"dopant": "Gd", "codopant": "Dy", "share": 75}, "added_cations_1e14_per_cm2": {"Dy": 5.44, "Gd": 1.81}, "method": "Learned potentials made this structure. NEP89 quenched the two films, and PET-MAD relaxed them, and then, with every mass set to 25 u, melted the middle of the stack at 5000 K, held it at 3200 K for 4.5 ps, cooled it to 1400 K in 9 ps and then to 100 K, and relaxed it. r²SCAN in VASP at 420 eV (PAW, Γ point, dipole correction) then relaxed it for up to 12 steps, towards 0.12 eV/Å. Atoms tagged 0 stayed where the potentials put them, and those tagged 2 moved as one body. A threshold shift is the vacuum step of a blank, which is the same stack with a layer of HfO₂, less this stack's. The learned potential is poor for open 4f shells, so it melted Y in place of Dy, and only the DFT relaxation tells the two apart. There Dy is trivalent, with its 4f electrons held in the core, so their levels are left out of the gap. The learned potential is poor for open 4f shells, so it melted Y in place of Gd, and only the DFT relaxation tells the two apart. There Gd is trivalent, with its 4f electrons held in the core, so their levels are left out of the gap. Our DFT code has no PAW file of Eu, Gd or Yb with 4f in the core, so VASP calculated these cells. The undoped ones are our DFT code's.", "check_against_measurements": "This method missed its check: for six elements, differences between mean shifts were 0.32 V off, where 0.25 was allowed and predicting no change gives 0.44. That supports a large change's direction, and not its size. The other quantities are unchecked. Measured with Dy alone, in other stacks: about −0.25 V from a 1 nm cap, of which an unknown share reached the interface (Van Elshocht et al., Journal of Vacuum Science and Technology B 27, 209, 2009). Measured with Gd alone, in other stacks: about −0.35 V from a cap of unknown dose, though +0.11 V without the gate's silicon overlayer (Caraveo-Frescas et al., Applied Physics Letters, 2012).", "limits": "There is no silicon channel, gate metal or fixed charge, and the layer was put at the interface by hand. The potentials have no explicit long-range electrostatics. PET-MAD's energies favour large dipoles more than r²SCAN's do, so it probably exaggerates differences between layers. The slab's free faces can set its gap. The melt's height is fixed by an assumed volume for each oxide, which the added thickness mostly repeats.", "note": "This is one small glass. Its step scatters from glass to glass by 0.6 to 1.2 V, depending on the layer, so only the mean of many is a prediction. A state's shares are of its weight inside VASP's PAW spheres, and another division would give other shares.", "caution": "Some of these results are doubtful; see the notes after them.", "zero_of_the_shifts": "The blank only adds HfO₂ to HfO₂, which should shift nothing, yet its vacuum step lies 0.26 ± 0.05 V from that of the stack with no layer, for an unknown cause. So the zero of these shifts is unsure by about that much, and those from the blank were mostly more negative than the measured ones.", "threshold_shift_of_all_cells_V": {"mean": -0.451, "standard_error": 0.075, "cells": 128, "mean_from_the_stack_with_no_layer": -0.186}, "r2SCAN": {"vacuum_step_hafnia_less_silica_eV": 0.029, "slab_gap_eV": 3.251, "highest_filled_state_shares": {"O": 0.94, "Si": 0.0, "Hf": 0.02, "Dy": 0.03, "Gd": 0.0}, "lowest_empty_state_shares": {"O": 0.56, "Si": 0.29, "Hf": 0.0, "Dy": 0.15, "Gd": 0.01}, "threshold_shift_V": -1.046, "largest_force_left_eV_per_angstrom": 0.179, "dopants": {"Dy": {"effective_coordination_number": 4.91, "oxygen_bond_angstrom": 2.241, "share_of_its_oxygens_on_Si": 0.52, "share_of_its_oxygens_on_Hf": 0.44}, "Gd": {"effective_coordination_number": 5.92, "oxygen_bond_angstrom": 2.369, "share_of_its_oxygens_on_Si": 0.33, "share_of_its_oxygens_on_Hf": 0.5}}, "Si_O_Si_bridges": 41, "oxygens_on_one_Si": 13, "O_O_bonds": 0}, "structure_from_the_learned_potentials": {"cell_angstrom": [10.5, 10.5, 29.0], "elements": "O Si O O O Si Si Si Si O O Si O O O O Si O O O O O O Si O Si O O O O O Si O O O O Si O O Si O O Si O Si Si O O O Si Si Si Si O Si Si O Si O O O Si Si O O O O O O O O O O Hf O O O Hf Hf Hf O O O Hf O O O O Hf Hf Hf Hf O Hf Hf O O O O O Hf Hf O O O Hf Hf Hf O O O O O O O Hf O O O O O O O Hf O O Hf Hf Hf O O Hf O O O O Hf O O O O O O Hf O Dy O O Gd O Dy Dy O Dy O O Dy Gd O O O O O Dy", "tags": "10011101111111000001100011010111011110101011100001010001110100000111000122221112212121111111212211222121222122221112111221121212211122112211221211111111111111111111", "positions_angstrom": [[3.836, 1.473, 12.129], [4.524, 10.298, 5.709], [1.972, 4.996, 6.255], [3.13, 0.114, 9.462], [2.926, 3.331, 10.528], [1.416, 4.412, 13.367], [3.104, 3.962, 6.825], [7.242, 5.835, 11.977], [5.344, 0.86, 12.333], [1.467, 2.898, 12.627], [6.368, 4.858, 12.956], [2.037, 10.046, 10.515], [7.81, 1.342, 17.984], [7.836, 2.836, 10.139], [4.598, 0.019, 7.347], [3.506, 0.895, 5.046], [0.924, 6.164, 6.72], [7.426, 4.479, 6.102], [9.435, 8.549, 8.419], [2.566, 9.23, 11.795], [6.213, 1.119, 10.965], [1.912, 10.171, 6.65], [0.801, 6.593, 8.289], [9.848, 1.529, 6.053], [1.025, 9.094, 9.672], [6.289, 5.039, 14.586], [3.828, 8.836, 5.485], [8.591, 0.994, 12.091], [4.62, 3.964, 6.158], [8.82, 5.688, 12.312], [2.992, 4.731, 13.615], [0.147, 7.806, 9.23], [3.237, 8.404, 8.003], [0.155, 4.164, 18.246], [4.95, 5.905, 15.016], [0.915, 5.586, 12.329], [2.48, 2.141, 11.579], [7.57, 10.186, 7.302], [5.161, 8.793, 16.621], [2.565, 8.672, 6.529], [5.672, 1.336, 16.222], [9.697, 3.078, 6.46], [6.551, 2.046, 15.044], [5.561, 9.784, 12.609], [3.35, 6.069, 14.554], [2.15, 1.126, 5.929], [9.974, 0.565, 7.366], [9.91, 5.659, 6.336], [6.497, 2.114, 6.689], [3.415, 4.684, 9.863], [7.138, 0.727, 6.119], [7.807, 1.313, 10.688], [8.919, 4.444, 6.808], [8.658, 4.427, 8.426], [4.135, 9.626, 8.632], [7.373, 4.187, 9.367], [5.065, 8.938, 9.731], [10.159, 6.608, 12.142], [6.092, 4.233, 8.304], [1.442, 1.002, 11.043], [2.488, 2.455, 6.825], [8.942, 10.105, 8.184], [6.124, 3.7, 6.761], [1.508, 7.546, 6.046], [8.492, 1.073, 5.274], [7.01, 5.316, 10.448], [8.504, 0.266, 9.63], [10.12, 7.114, 10.587], [3.309, 4.565, 8.29], [6.03, 0.002, 5.173], [0.724, 1.404, 5.196], [3.858, 5.948, 10.612], [3.622, 2.752, 22.136], [5.372, 3.869, 22.418], [0.125, 5.279, 21.936], [5.365, 5.24, 23.886], [1.392, 8.328, 16.31], [7.234, 0.305, 19.749], [7.049, 5.433, 19.772], [7.125, 1.286, 23.527], [7.123, 0.029, 21.945], [8.942, 1.459, 20.208], [1.871, 10.49, 23.899], [4.142, 0.036, 16.53], [7.12, 8.003, 22.128], [5.434, 1.339, 19.613], [1.822, 9.396, 20.202], [0.112, 6.842, 18.184], [1.81, 8.143, 18.418], [3.629, 0.352, 19.841], [0.128, 5.508, 19.823], [1.854, 2.897, 18.609], [3.61, 5.28, 21.936], [8.976, 2.844, 18.694], [8.876, 3.868, 22.42], [8.869, 5.242, 23.887], [0.261, 4.114, 14.449], [5.372, 4.132, 20.199], [8.878, 10.49, 23.897], [5.373, 10.49, 23.9], [5.37, 9.12, 22.427], [3.595, 5.543, 19.783], [3.619, 0.028, 21.944], [1.816, 6.662, 19.981], [0.125, 2.753, 22.138], [3.616, 6.531, 23.521], [1.873, 3.87, 22.424], [0.143, 0.278, 19.834], [0.124, 0.03, 21.939], [0.118, 8.004, 22.131], [5.376, 2.433, 23.947], [1.865, 7.683, 23.951], [8.92, 4.113, 20.31], [5.294, 9.401, 20.268], [6.006, 1.675, 13.568], [3.624, 1.283, 23.527], [7.311, 4.052, 18.281], [8.821, 6.582, 19.993], [5.356, 6.633, 20.064], [1.875, 2.432, 23.954], [5.37, 7.68, 23.949], [3.393, 1.567, 17.884], [8.164, 1.846, 15.123], [7.117, 6.533, 23.516], [0.162, 1.649, 18.186], [7.115, 5.279, 21.932], [5.29, 8.136, 18.656], [8.87, 9.121, 22.423], [0.124, 1.282, 23.528], [1.923, 1.474, 20.064], [3.476, 4.169, 18.27], [8.825, 8.072, 18.64], [7.126, 2.754, 22.133], [8.866, 7.683, 23.948], [7.175, 9.347, 18.356], [1.828, 4.117, 20.274], [1.868, 9.121, 22.424], [3.618, 8.004, 22.137], [10.428, 9.477, 18.305], [3.088, 0.019, 14.975], [1.869, 5.241, 23.898], [8.874, 2.433, 23.954], [8.874, 9.395, 20.301], [0.118, 6.535, 23.521], [6.954, 6.886, 18.123], [9.867, 2.039, 13.7], [3.58, 7.036, 18.299], [3.482, 9.565, 18.293], [0.158, 6.498, 16.022], [7.645, 9.492, 14.798], [1.716, 9.124, 14.211], [6.919, 7.732, 15.91], [10.137, 7.854, 13.189], [7.882, 9.279, 12.807], [6.147, 3.608, 15.338], [7.563, 5.871, 15.064], [4.49, 8.014, 11.637], [9.076, 10.414, 16.3], [2.196, 5.94, 15.655], [3.29, 7.443, 13.687], [8.974, 8.089, 16.57], [10.472, 0.251, 14.611], [6.757, 7.377, 12.153], [5.368, 2.948, 18.126]]}, "structure_after_r2SCAN": {"cell_angstrom": [10.5, 10.5, 29.0], "elements": "O Si O O O Si Si Si Si O O Si O O O O Si O O O O O O Si O Si O O O O O Si O O O O Si O O Si O O Si O Si Si O O O Si Si Si Si O Si Si O Si O O O Si Si O O O O O O O O O O Hf O O O Hf Hf Hf O O O Hf O O O O Hf Hf Hf Hf O Hf Hf O O O O O Hf Hf O O O Hf Hf Hf O O O O O O O Hf O O O O O O O Hf O O Hf Hf Hf O O Hf O O O O Hf O O O O O O Hf O Dy O O Gd O Dy Dy O Dy O O Dy Gd O O O O O Dy", "tags": "10011101111111000001100011010111011110101011100001010001110100000111000122221112212121111111212211222121222122221112111221121212211122112211221211111111111111111111", "positions_angstrom": [[3.84, 1.374, 11.983], [4.524, 10.298, 5.709], [1.972, 4.996, 6.255], [3.122, 0.119, 9.428], [2.888, 3.251, 10.463], [1.51, 4.31, 13.239], [3.104, 3.962, 6.825], [7.3, 5.779, 11.95], [5.327, 0.789, 12.194], [1.534, 2.754, 12.622], [6.429, 4.736, 12.85], [2.035, 9.997, 10.458], [7.788, 1.203, 17.637], [7.754, 2.855, 10.106], [4.598, 0.019, 7.347], [3.506, 0.895, 5.046], [0.924, 6.164, 6.72], [7.426, 4.479, 6.102], [9.435, 8.549, 8.419], [2.584, 9.116, 11.674], [6.222, 1.003, 10.835], [1.912, 10.171, 6.65], [0.801, 6.593, 8.289], [9.848, 1.529, 6.053], [1.019, 9.093, 9.594], [6.343, 4.895, 14.487], [3.828, 8.836, 5.485], [8.587, 1.039, 12.005], [4.62, 3.964, 6.158], [8.883, 5.553, 12.207], [3.094, 4.622, 13.44], [0.142, 7.795, 9.225], [3.237, 8.404, 8.003], [0.122, 4.006, 17.874], [5.016, 5.794, 14.877], [0.998, 5.307, 12.018], [2.473, 2.046, 11.506], [7.57, 10.186, 7.302], [5.141, 8.641, 16.271], [2.565, 8.672, 6.529], [5.696, 1.138, 15.949], [9.697, 3.078, 6.46], [6.597, 1.923, 14.859], [5.532, 9.714, 12.503], [3.424, 5.966, 14.389], [2.15, 1.126, 5.929], [9.974, 0.565, 7.366], [9.91, 5.659, 6.336], [6.497, 2.114, 6.689], [3.395, 4.626, 9.866], [7.138, 0.727, 6.119], [7.798, 1.332, 10.618], [8.919, 4.444, 6.808], [8.658, 4.427, 8.426], [4.135, 9.626, 8.632], [7.361, 4.225, 9.35], [5.08, 8.927, 9.703], [10.277, 6.391, 12.077], [6.092, 4.233, 8.304], [1.404, 0.92, 11.003], [2.488, 2.455, 6.825], [8.942, 10.105, 8.184], [6.124, 3.7, 6.761], [1.508, 7.546, 6.046], [8.492, 1.073, 5.274], [7.025, 5.382, 10.395], [8.533, 0.283, 9.604], [10.154, 7.14, 10.62], [3.309, 4.565, 8.29], [6.03, 0.002, 5.173], [0.724, 1.404, 5.196], [3.904, 5.866, 10.611], [3.589, 2.629, 21.731], [5.339, 3.746, 22.012], [0.092, 5.156, 21.53], [5.332, 5.117, 23.481], [1.404, 8.249, 16.04], [7.211, 0.158, 19.365], [7.03, 5.305, 19.394], [7.092, 1.163, 23.122], [7.09, -0.094, 21.54], [8.925, 1.328, 19.822], [1.838, 10.367, 23.494], [4.145, -0.109, 16.22], [7.087, 7.88, 21.723], [5.409, 1.181, 19.226], [1.794, 9.271, 19.823], [0.075, 6.716, 17.851], [1.797, 7.994, 18.083], [3.599, 0.214, 19.465], [0.101, 5.361, 19.44], [1.825, 2.754, 18.221], [3.578, 5.157, 21.531], [8.946, 2.716, 18.327], [8.843, 3.745, 22.015], [8.836, 5.12, 23.482], [0.299, 4.117, 14.289], [5.335, 3.998, 19.802], [8.845, 10.367, 23.492], [5.34, 10.368, 23.495], [5.337, 8.998, 22.022], [3.566, 5.395, 19.396], [3.586, -0.095, 21.538], [1.793, 6.505, 19.609], [0.092, 2.63, 21.733], [3.583, 6.408, 23.116], [1.84, 3.747, 22.019], [0.122, 0.16, 19.466], [0.091, -0.093, 21.534], [0.086, 7.881, 21.726], [5.343, 2.31, 23.542], [1.832, 7.56, 23.546], [8.904, 3.98, 19.92], [5.272, 9.261, 19.881], [6.054, 1.617, 13.366], [3.591, 1.16, 23.122], [7.29, 3.913, 17.931], [8.793, 6.435, 19.639], [5.333, 6.481, 19.675], [1.842, 2.31, 23.549], [5.337, 7.557, 23.544], [3.365, 1.411, 17.522], [8.214, 1.792, 14.899], [7.084, 6.41, 23.111], [0.114, 1.488, 17.762], [7.082, 5.156, 21.526], [5.261, 7.986, 18.3], [8.838, 8.998, 22.018], [0.092, 1.159, 23.122], [1.884, 1.337, 19.661], [3.435, 4.016, 17.89], [8.813, 7.924, 18.312], [7.094, 2.631, 21.728], [8.833, 7.56, 23.543], [7.168, 9.209, 17.968], [1.797, 3.975, 19.875], [1.835, 8.998, 22.019], [3.585, 7.881, 21.732], [10.398, 9.341, 17.975], [3.14, -0.079, 14.645], [1.836, 5.118, 23.493], [8.841, 2.31, 23.549], [8.837, 9.262, 19.919], [0.085, 6.412, 23.116], [6.957, 6.762, 17.781], [9.932, 1.954, 13.55], [3.559, 6.893, 17.948], [3.472, 9.407, 17.951], [0.069, 6.344, 15.617], [7.66, 9.453, 14.564], [1.72, 8.993, 14.028], [6.941, 7.645, 15.612], [10.449, 7.412, 13.322], [7.727, 9.357, 12.584], [6.137, 3.462, 15.212], [7.65, 5.693, 14.937], [4.489, 7.902, 11.574], [9.166, 10.303, 16.116], [2.214, 5.846, 15.412], [3.396, 7.326, 13.502], [8.984, 7.979, 16.244], [10.52, 0.125, 14.326], [6.818, 7.315, 12.181], [5.334, 2.817, 17.784]]}, "notes_on_the_results": {"known_limit": "Where our DFT code holds a lanthanide's 4f shell in the core, it uses pslibrary's PAW files with an added f projector. That projector was set by agreement with VASP, so a repeat in VASP isn't wholly independent. "}, "run_times": ["melt and quench of 2 cells with the learned potential PET-MAD, 64 runs (164 atoms): 3,601 to 6,739 s each on 4 vCPUs (AMD EPYC).", "r²SCAN relaxation in VASP, 128 runs (164 atoms): 1,107 to 6,938 s each on 16 vCPUs (AMD EPYC, Intel Xeon).", "HSE06 single point in VASP, 4 runs (164 atoms): 1,391 to 2,169 s each on 16 vCPUs (AMD EPYC, Intel Xeon)."]}